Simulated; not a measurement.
{"formula": "Ca2Ir4ZnSi3", "space_group": "P-4m2", "property": "relaxed structure and formation energy", "method": {"name": "r²SCAN", "program": "our DFT code", "known_error": "On alloys and other crystals with few anions or none in our tests, it missed measured formation enthalpies by 0.05 eV per atom and volumes by 1.5% on average. Its competing phases and elements may have used any of our builds. Put on one zero, their energies agreed within 0.13 meV per atom in nine of ten, but about one magnetic run in fifty ended in another state."}, "notes": ["A learned potential took the relaxation's first steps, and DFT finished it. No distortion of lower symmetry was looked for, except any that an order of spins or orbitals brings, so the crystal may be unstable against one.", "The values with spin–orbit coupling rest on a further run, with no atom moved. All the others leave it out. In our tests on six compounds, our DFT code and VASP differed by 0.01 eV per atom on average in the coupling's effect on the formation energy.", "The hull is built from a list of measured and predicted phases of these elements, in the same method. Most of those were relaxed by a learned potential and then loosely by DFT, which in a few left the potential's cell as it was.", "In our tests the cohesive energies of 22 transition metals missed by 0.4 eV per atom on average, and a compound carries its elements' errors in proportion.", "The states at the Fermi level are averaged over about 0.1 eV.", "A label such as Ir1 counts that element's sites, in the structure's order.", "The formation energy is relative to fcc Ca, fcc Ir, hcp Zn and diamond Si.", "Our list of phases has no other structure of this formula, so none was compared."], "structure": {"cell": {"a": 4.126, "c": 9.914}, "sites": [["Ca", "2g", 0, 0.5, 0.2515], ["Ir", "1a", 0, 0, 0], ["Ir", "1b", 0.5, 0.5, 0], ["Ir", "2g", 0, 0.5, 0.6361], ["Zn", "1c", 0.5, 0.5, 0.5], ["Si", "1d", 0, 0, 0.5], ["Si", "2g", 0, 0.5, 0.8751]], "relaxed_in": "r²SCAN", "before_relaxation": {"source": "a calculated one from the Alexandria database", "space_group": "P-4m2", "cell": {"a": 4.15, "c": 10.028}, "sites": [["Ca", "2g", 0, 0.5, 0.251], ["Ir", "1a", 0, 0, 0], ["Ir", "1b", 0.5, 0.5, 0], ["Ir", "2g", 0, 0.5, 0.6372], ["Zn", "1c", 0.5, 0.5, 0.5], ["Si", "1d", 0, 0, 0.5], ["Si", "2g", 0, 0.5, 0.8752]]}}, "values": {"formation_energy_eV_per_atom": -0.881, "energy_above_hull_meV_per_atom": 24, "cohesive_energy_eV_per_atom": 5.69, "band_gap_eV": 0.0, "states_at_fermi_level_per_eV_per_atom": 0.31, "unenhanced_sommerfeld_coefficient_mJ_per_K2_per_mol_of_atoms": 0.72, "density_g_per_cm3": 9.83, "volume_Å3_per_atom": 16.88, "magnetic_order": "none", "formation_energy_with_spin_orbit_eV_per_atom": -0.861, "band_gap_with_spin_orbit_eV": 0.0, "states_at_fermi_level_with_spin_orbit_per_eV_per_atom": 0.32, "dimensions_of_bonding": 3, "is_polar": false, "nearest_neighbours_Å": {"Ir–Si": 2.37, "Ir–Zn": 2.46, "Ca–Ir": 3.12}, "neighbours": {"Ca": "8 Ir (4 at 3.12 and 4 at 3.24 Å), 6 Si (4 at 3.18 and 2 at 3.21 Å) and 2 Zn at 3.21 Å [1 more Si at 3.73 Å]", "Ir1 and Ir2": "4 Si at 2.41 Å, 4 Ir at 2.92 Å and 4 Ca at 3.24 Å", "Ir3": "3 Si (1 at 2.37 and 2 at 2.46 Å), 2 Zn at 2.46 Å and 4 Ca at 3.12 Å", "Zn": "4 Ir at 2.46 Å, 4 Si at 2.92 Å and 4 Ca at 3.21 Å [distorted cuboctahedron]", "Si1": "4 Ir at 2.46 Å, 4 Zn at 2.92 Å and 4 Ca at 3.21 Å [distorted cuboctahedron]", "Si2": "5 Ir (1 at 2.37 and 4 at 2.41 Å) and 4 Ca at 3.18 Å [1 more Ca at 3.73 Å]"}, "shortest_distances_of_other_pairs_Å": {"Si–Si": 3.83}, "lowest_mixture_of_other_formulas": [{"formula": "CaIr2Si2", "space_group": "I4/mmm", "share_of_atoms": 0.5, "formation_energy_eV_per_atom": -1.022, "structure_is_by_analogy": true}, {"formula": "CaIr2ZnSi", "space_group": "P4/nmm", "share_of_atoms": 0.5, "formation_energy_eV_per_atom": -0.788, "structure_is_by_analogy": true}], "energy_above_that_mixture_meV_per_atom": 24}, "notes_on_the_results": {"notes": ["No lower state came from starting with parallel or opposed spins."]}, "run_times": {"relaxation_and_ground_state": ["The learned potential PET-MAD, first guess at the structure, which DFT may not use (10 atoms): 11 s on 4 vCPUs (AMD EPYC).", "Our DFT code, r²SCAN single point, 10 runs: from 13 s (10 atoms, 196 k-points, light settings) to 57 s (20 atoms, 98 k-points, spin-polarised, light settings) on 4 vCPUs (AMD EPYC), summing to 4.1 min.", "Our DFT code, r²SCAN single point, 2 runs (20 atoms, 108 k-points, spin-polarised, light settings): 26 to 27 s each on 16 vCPUs (AMD EPYC).", "Our DFT code, r²SCAN relaxation, 2 runs (10 atoms): 11 s (256 k-points, 5 steps) and 14 s (576 k-points, 4 steps) on 16 vCPUs (AMD EPYC).", "Our DFT code, r²SCAN single point with band energies (10 atoms, 256 k-points, bands at 144 k-points): 16 s on 16 vCPUs (AMD EPYC).", "Our DFT code, r²SCAN single point with density of states (10 atoms, 147 k-points, 1,176-point k-mesh for the density of states): 24 s on 4 vCPUs (AMD EPYC).", "Our DFT code, r²SCAN+SOC single point with density of states (10 atoms, 147 k-points, 1,176-point k-mesh for the density of states): 34 s on 16 vCPUs (AMD EPYC).", "Together these used 53 vCPU-minutes."]}}